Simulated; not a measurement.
{"formula": "Sr3Pt2Ga4", "space_group": "C2/m", "property": "plasma frequency and Fermi velocity", "method": {"name": "r²SCAN", "program": "The DFT code and BoltzTraP2 26.3.1", "known_error": "In our tests on 28 metals, its plasma frequencies missed the measured ones by 13% in the median and were mostly too high, most of all in the magnets Fe and FeSn, at 1.7 and 2.6 times the measured."}, "notes": ["BoltzTraP2 interpolated the bands from 1990 irreducible k-points. The sums over the Fermi surface are at 300 K, without spin–orbit coupling. The plasma frequency is Drude's, unscreened. All electrons are taken to have one mean free path λ, which isn't calculated. Correlations that make electrons heavier are left out."], "structure": {"cell": {"a": 11.84, "b": 4.309, "c": 8.829, "beta": 100.39}, "sites": [["Sr", "2a", 0, 0, 0], ["Sr", "4i", 0.3293, 0, 0.3391], ["Pt", "4i", 0.3872, 0, 0.7235], ["Ga", "4i", 0.0529, 0, 0.3804], ["Ga", "4i", 0.2755, 0, 0.9397]], "relaxed_in": "r²SCAN", "starting_structure": "a calculated one from the Alexandria database"}, "values": {"plasma_frequency_eV": 4.17, "rms_fermi_velocity_1e5_m_per_s": 5.24, "resistivity_times_mean_free_path_1e-16_ohm_m2": 16.5, "lowest_plasma_frequency_eV": 3.08, "highest_plasma_frequency_eV": 4.88, "resistivity_times_mean_free_path_along_best_axis_1e-16_ohm_m2": 12.8, "resistivity_times_mean_free_path_along_worst_axis_1e-16_ohm_m2": 23.9}, "ground_state": {"method": "r²SCAN", "program": "dft", "energy_above_hull_meV_per_atom": 44, "magnetic_order": "none"}, "notes_on_the_results": {"notes": ["The plasma frequency is 4.88 eV along b, 4.33 at 21° from c and 3.08 at 9° from [101], with a root mean square of 4.17. On their own k-mesh, these sums have 0.60 states per eV and atom at the Fermi level.", "The resistivity times λ is 12.8 × 10⁻¹⁶ Ω m² along b, 16.2 at 5° from c and 23.9 at 5° from the normal to the bc plane, with a harmonic mean of 16.5.", "The remaining notes are on the crystal's structure and ground state.", "Another structure of this formula, one from Alexandria in space group C2/m too but with its atoms arranged differently, lies 6 meV per atom below the crystal."]}, "run_times": {"this_property": ["r²SCAN single point with band energies, 8 runs (9 atoms, 200 k-points): from 11 s (bands at 112 k-points) to 43 s (bands at 760 k-points) on 16 vCPUs, summing to 3.3 min.", "BoltzTraP2, band interpolation and Boltzmann transport, 4 runs (9 atoms, 6 bands): from 5 s (112 irreducible k-points) to 17 s (1,990 irreducible k-points) on 4 vCPUs (AMD EPYC), summing to 33 s.", "Together these used 55 vCPU-minutes."]}}